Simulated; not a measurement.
{"formula": "PbTiO3", "space_group": "Cc", "property": "electric field gradients and quadrupole couplings", "method": {"name": "r²SCAN", "program": "dft", "known_error": "In our tests on 74 crystals, 83 quadrupole couplings of various elements lay typically 10% from the measured ones, and within 25% four times in five, though small ones can be far off."}, "notes": ["The gradients are for atoms at rest. Vzz is the tensor's principal value of largest size. A coupling is the size of eQVzz/h, for the isotope's tabulated quadrupole moment Q (Stone, IAEA, INDC(NDS)-0833, 2021). A site's number counts its element's sites in the structure's order.", "Spin–orbit coupling is left out, which can move the gradients at and beside Pb. In our tests it moved some heavy elements' by next to nothing, and Bi's in Bi₂Se₃ by over half.", "We haven't compared a gradient at Pb1 and Pb2 with measurement, so the known error doesn't cover it.", "The remaining notes are on the crystal's structure and ground state.", "The gap in r²SCAN is typically 20 to 30% too narrow, by our tests.", "With spin–orbit coupling a gap in r²SCAN is usually too narrow, so it needn't be nearer the real one than the gap without."], "caution": "Some of these results are doubtful; see the notes after them.", "structure": {"cell": {"a": 9.606, "b": 10.926, "c": 7.23, "beta": 128.17}, "sites": [["Pb", "4a", 0, 0.0277, 0], ["Pb", "4a", 0.2241, 0.2384, 0.4698], ["Ti", "4a", 0.1277, 0.4715, 0.9655], ["Ti", "4a", 0.4093, 0.2372, 0.0218], ["O", "4a", 0.0269, 0.3764, 0.4415], ["O", "4a", 0.1918, 0.4467, 0.2792], ["O", "4a", 0.1911, 0.1938, 0.776], ["O", "4a", 0.357, 0.3878, 0.1123], ["O", "4a", 0.4306, 0.3526, 0.8063], ["O", "4a", 0.457, 0.1341, 0.2714]], "relaxed_in": "r²SCAN", "starting_structure": "a calculated one from the Alexandria database"}, "values": {"sites": {"Pb1": {"Vzz_1e21_V_per_m2": -42.1, "asymmetry": 0.22}, "Pb2": {"Vzz_1e21_V_per_m2": -26.8, "asymmetry": 1.0}, "Ti1": {"Vzz_1e21_V_per_m2": -3.11, "asymmetry": 0.72, "Vzz_axis": "towards a neighbouring O", "isotope": "49Ti", "quadrupole_coupling_size_MHz": 18.6, "highest_NQR_line_MHz": 3.77}, "Ti2": {"Vzz_1e21_V_per_m2": 2.92, "asymmetry": 0.28, "Vzz_axis": "at 64° to its shortest bond (to O)", "isotope": "49Ti", "quadrupole_coupling_size_MHz": 17.5, "highest_NQR_line_MHz": 3.71}, "O1": {"Vzz_1e21_V_per_m2": -3.22, "asymmetry": 0.09, "isotope": "17O", "quadrupole_coupling_size_MHz": 1.99, "highest_NQR_line_MHz": 0.596}, "O2": {"Vzz_1e21_V_per_m2": -2.3, "asymmetry": 0.61, "isotope": "17O", "quadrupole_coupling_size_MHz": 1.42, "highest_NQR_line_MHz": 0.401}, "O3": {"Vzz_1e21_V_per_m2": 2.02, "asymmetry": 0.65, "isotope": "17O", "quadrupole_coupling_size_MHz": 1.25, "highest_NQR_line_MHz": 0.35}, "O4": {"Vzz_1e21_V_per_m2": 1.63, "asymmetry": 0.72, "isotope": "17O", "quadrupole_coupling_size_MHz": 1.01, "highest_NQR_line_MHz": 0.28}, "O5": {"Vzz_1e21_V_per_m2": 4.02, "asymmetry": 0.55, "isotope": "17O", "quadrupole_coupling_size_MHz": 2.49, "highest_NQR_line_MHz": 0.709}, "O6": {"Vzz_1e21_V_per_m2": 1.54, "asymmetry": 0.85, "isotope": "17O", "quadrupole_coupling_size_MHz": 0.953, "highest_NQR_line_MHz": 0.258}}}, "ground_state": {"method": "r²SCAN", "program": "dft", "energy_above_hull_meV_per_atom": 85, "magnetic_order": "none"}, "notes_on_the_results": {"notes": ["Where the asymmetry is near 1, Vzz's sign and axis say little.", "The remaining notes are on the crystal's structure and ground state.", "The crystal lies 85 meV per atom above another structure of this formula, a measured one (COD 2107521) in space group P4mm."]}, "run_times": {"this_property": ["r²SCAN single point with electric field gradients (20 atoms, 5×5×5 k-mesh): 15 s on 16 vCPUs (Intel Xeon)."]}}